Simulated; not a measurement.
{"formula": "BaZn2SnGe", "space_group": "I4mm", "property": "Bader charges", "method": {"name": "r²SCAN, with Bader's analysis of the density", "program": "our DFT code", "known_error": "In our tests on over 100 crystals, our DFT code's and VASP's mean charges of an element differed by 0.01 e in the median, and by about 0.3 e at most, in perchlorates, where our DFT code's match a calculation with all the electrons."}, "notes": ["A Bader charge is not an oxidation state: in a salt it's usually smaller, and in an alloy it also counts how the atoms share the space.", "Our own script averages the atoms' charges, and gives any maximum of the density on a bond between two like atoms of a non-metal or metalloid to those atoms.", "Electrons between the atoms, as in an electride, count as an atom's unless the density has a maximum there.", "The values leave out spin–orbit coupling."], "values": {"mean_charges_e": {"Ba": 1.25, "Zn": 0.04, "Sn": -0.56, "Ge": -0.77}, "mean_basin_volumes_Å3": {"Ba": 26.8, "Zn": 18.4, "Sn": 29.5, "Ge": 25.8}}, "structure": {"cell": {"a": 4.681, "c": 10.848}, "sites": [["Ba", "2a", 0, 0, 0], ["Zn", "4b", 0, 0.5, 0.2396], ["Sn", "2a", 0, 0, 0.3716], ["Ge", "2a", 0, 0, 0.6244]], "relaxed_in": "r²SCAN", "starting_structure": "a calculated one from the Open Quantum Materials Database"}, "ground_state": {"method": "r²SCAN", "program": "our DFT code", "energy_above_hull_meV_per_atom": 23, "magnetic_order": "none"}, "run_times": {"this_property": ["Our DFT code, r²SCAN single point with Bader charges (5 atoms, 864 k-points): 23 s on 4 vCPUs (AMD EPYC)."]}}